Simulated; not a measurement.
{"formula": "CsCeS3", "space_group": "C2/m", "property": "effective masses", "method": {"name": "r²SCAN+rVV10 without spin–orbit coupling or phonons, as the bare bands' conductivity masses, averaged over each edge's carriers at 300 K", "program": "The DFT code and BoltzTraP2 26.3.1"}, "notes": ["A carrier's mass is the harmonic mean over directions.", "The distance to the next band is the least at one k-point, among the states within 0.1 eV of the edge.", "A density-of-states mass gives the effective density of states at 300 K, and can lie under the conductivity mass where a band isn't parabolic.", "Values are capped at 50 mₑ. A heavier mass is only rough, and the interpolation's noise can make it far too light.", "Coordinates of k are in the reciprocal axes of the conventional cell.", "The remaining notes are on the crystal's structure and ground state.", "r²SCAN leaves the 4f electron of trivalent Ce at the Fermi level, which can make an insulator a metal. A partly filled 4f shell has several states in r²SCAN, and a calculation can end in one that is up to 0.1 eV per atom above the lowest."], "caution": "Some of these results are doubtful; see the notes after them.", "values": {"electron_mass_mₑ": "over 50", "electron_masses_by_direction_mₑ": {"at 21° from the normal to the ab plane": 32, "along b": "over 50", "at 2° from [10−1]": "over 50"}, "electron_density_of_states_mass_mₑ": 32, "effective_density_of_conduction_states_at_300_K_per_cm3": 4.6e+21, "conduction_bottom_at": "near k = (0.99, 0.28, −0.49)", "distance_to_the_next_conduction_band_eV": 0.0, "hole_mass_mₑ": 4.8, "hole_masses_by_direction_mₑ": {"along b": 1.9, "at 3° from a": 13, "at 3° from the normal to the ab plane": "over 50"}, "hole_density_of_states_mass_mₑ": 5.4, "effective_density_of_valence_states_at_300_K_per_cm3": 3.1e+20, "valence_top_at": "zone-boundary point k = (1, 0, 0)", "distance_to_the_next_valence_band_eV": 0.34}, "structure": {"cell": {"a": 17.676, "b": 4.151, "c": 9.886, "beta": 124.04}, "sites": [["Cs", "4i", 0.0973, 0, 0.2551], ["Ce", "4i", 0.3278, 0, 0.2232], ["S", "4i", 0.1504, 0, 0.9414], ["S", "4i", 0.2263, 0, 0.6758], ["S", "4i", 0.4809, 0, 0.5805]], "relaxed_in": "r²SCAN+rVV10", "starting_structure": "a calculated one from the Alexandria database"}, "ground_state": {"method": "r²SCAN+rVV10", "program": "dft", "energy_above_hull_meV_per_atom": 84, "magnetic_order": "none"}, "notes_on_the_results": {"notes": ["Electrons, whose edge lies at a point near k = (0.99, 0.28, −0.49): 32.2 mₑ at 21° from the normal to the ab plane, 91 along b and 410 at 2° from [10−1], with a harmonic mean of 67. Their density-of-states mass, with all bands and valleys, is 32.4 mₑ. At the edge's own wavevector, the next band lies 0.06 eV higher. Among the states within 0.1 eV of the edge, that vertical distance falls to zero.", "Holes, whose edge lies at the zone-boundary point k = (1, 0, 0): 1.89 mₑ along b, 13.0 at 3° from a and 81 at 3° from the normal to the ab plane, with a harmonic mean of 4.85. Their density-of-states mass, with all bands and valleys, is 5.36 mₑ. At the edge's own wavevector, the next band lies 0.37 eV lower. Among the states within 0.1 eV of the edge, that vertical distance falls to about 0.34 eV.", "HSE06 puts the conduction bottom near k = (0.67, 0.44, −0.67), so the electrons' masses may differ from these.", "The gap of these bands, 0.58 eV, is well under HSE06's with spin–orbit coupling, 1.20, so their edges may be other states than the real ones, or have other shapes.", "The conduction band may be cerium's 4f, which r²SCAN misplaces.", "The remaining notes are on the crystal's structure and ground state.", "At its size, the gap in r²SCAN+rVV10 is typically 20 to 40% too narrow, by our tests, and can be under half the real one.", "Its Ce comes out tetravalent, with no moment, which is doubtful in a compound without N, O, F or Cl: in our tests Ce was trivalent in all 30 such compounds that had a gap and a measured structure, though most of their formulas ask for that. So the real crystal, if it exists, may have moments on Ce, and then a narrower gap or none, whatever the method's usual error."], "on_the_method": {"known_error": "We have no test on bands as narrow as its electrons' and holes', whose masses depend strongly on the functional, and whose real carriers often hop as small polarons."}}, "run_times": {"this_property": ["r²SCAN+rVV10 single point with band energies, 4 runs (10 atoms, 96 k-points): from 9 s (bands at 58 k-points) to 20 s (bands at 320 k-points) on 16 vCPUs, summing to 62 s.", "r²SCAN+rVV10 single point with band energies (10 atoms, 96 k-points, bands at 1 k-point): 11 s on 4 vCPUs (Intel Xeon).", "BoltzTraP2, band interpolation and Boltzmann transport (10 atoms, 16 bands, 224 irreducible k-points): 9 s on 4 vCPUs (Intel Xeon).", "Together these used 18 vCPU-minutes."]}}